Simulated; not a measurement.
{"formula": "Cs2TiBr4Cl2", "space_group": "C2/m", "property": "electric field gradients and quadrupole couplings", "method": {"name": "r²SCAN+rVV10", "program": "dft", "known_error": "In our tests on 74 crystals, 83 quadrupole couplings of various elements lay typically 10% from the measured ones, and within 25% four times in five, though small ones can be far off."}, "notes": ["The gradients are for atoms at rest. Vzz is the tensor's principal value of largest size. A coupling is the size of eQVzz/h, for the isotope's tabulated quadrupole moment Q (Stone, IAEA, INDC(NDS)-0833, 2021).", "The remaining notes are on the crystal's structure and ground state.", "The gap of a halide in r²SCAN+rVV10 is typically 25 to 35% too narrow, by our tests."], "structure": {"cell": {"a": 12.672, "b": 7.37, "c": 6.081, "beta": 89.24}, "sites": [["Cs", "4i", 0.3317, 0, 0.2613], ["Ti", "2a", 0, 0, 0], ["Br", "8j", 0.0823, 0.2428, 0.2342], ["Cl", "4i", 0.1512, 0, 0.7747]], "relaxed_in": "r²SCAN+rVV10", "starting_structure": "a calculated one from the Alexandria database"}, "values": {"sites": {"Cs": {"Vzz_1e21_V_per_m2": 2.3, "asymmetry": 0.65, "isotope": "133Cs", "quadrupole_coupling_size_MHz": 0.191, "highest_NQR_line_MHz": 0.039}, "Ti": {"Vzz_1e21_V_per_m2": -2.29, "asymmetry": 0.07, "isotope": "49Ti", "quadrupole_coupling_size_MHz": 13.7, "highest_NQR_line_MHz": 2.94}, "Br": {"Vzz_1e21_V_per_m2": 20.2, "asymmetry": 0.15, "isotope": "79Br", "quadrupole_coupling_size_MHz": 151, "highest_NQR_line_MHz": 75.7}, "Cl": {"Vzz_1e21_V_per_m2": 8.27, "asymmetry": 0.14, "Vzz_axis": "towards a neighbouring Ti", "isotope": "35Cl", "quadrupole_coupling_size_MHz": 16.3, "highest_NQR_line_MHz": 8.19}}}, "ground_state": {"method": "r²SCAN+rVV10", "program": "dft", "energy_above_hull_meV_per_atom": 23, "magnetic_order": "none"}, "notes_on_the_results": {"notes": ["By Löwdin's projections, Cl's p orbital along the axis of Vzz holds 1.71 electrons, and the two across it 1.84 each on average. These counts move charge from anions to cations, so they compare only between sites with like neighbours, and to about 0.03 electron. In our tests an imbalance of under 0.2 electron followed the gradient poorly."]}, "run_times": {"this_property": ["r²SCAN+rVV10 single point with electric field gradients (9 atoms, 126 k-points): 34 s on 4 vCPUs (Intel Xeon).", "r²SCAN+rVV10 single point (9 atoms, 126 k-points): 33 s on 4 vCPUs (Intel Xeon).", "Together these used 4.5 vCPU-minutes."]}}